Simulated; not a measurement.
{"formula": "BaCaGa4O8", "space_group": "Imm2", "property": "surface energy and band edges", "of": {"face": "(1 0 0)", "terminations": ["BaCaO2, with O at 1.58 Å beneath it as cut", "O, with Ga2O2 at 0.12 Å beneath it as cut"]}, "method": {"name": "r²SCAN on a slab, with HSE06 for the band edges that are marked so", "program": "dft", "known_error": "In our tests on ten faces, ionisation energies were on average 0.4 eV off in HSE06 and 0.8 in r²SCAN, and up to 1.1 and 1.7 too low (MgO), and seven faces' affinities 0.3 and 0.4 eV off on average, and up to 0.9 and 1.2; the surface energy is untested."}, "notes": ["The band edges are the crystal's own, and leave out the face's states in the gap, which either side may hold.", "The cut breaks 8.4 Ba–O (2.75 to 3.31 Å), 4.2 Ca–O (2.44 Å) and 4.2 Ga–O (1.84 Å) bonds per nm², besides 2.1 Ca–O (3.13 Å) contacts, for the two new faces together.", "The slab's two sides differ, so its energy and stress are their means, and any pair of numbers is in the order of the terminations.", "The slab is bare and stoichiometric. A learned potential (PET-OMat) chose its cut and starting positions, from which r²SCAN relaxed it, with its middle held. A reconstruction may have been missed.", "The remaining notes are on the crystal's structure and ground state.", "The gap in r²SCAN is typically 20 to 30% too narrow, by our tests."], "values": {"mean_surface_energy_J_per_m2": 1.16, "ionisation_energy_eV": [5.74, 7.04], "electron_affinity_eV": [1.9, 3.2], "ionisation_energy_hse06_eV": [6.52, 7.75], "electron_affinity_hse06_eV": [1.59, 2.82], "filled_surface_states_above_valence_top_eV": 1.06, "empty_surface_states_below_conduction_bottom_eV": 0.21, "mean_tensile_surface_stress_averaged_over_directions_N_per_m": -0.3, "outer_atoms_move_out_from_slab_middle_A": [{"Ba": -0.21, "Ca": -0.27, "O": 0.04}, {"O": -0.29}]}, "structure": {"cell": {"a": 8.235, "b": 9.185, "c": 5.159}, "sites": [["Ba", "2a", 0, 0, 0], ["Ca", "2b", 0, 0.5, 0.4207], ["Ga", "8e", 0.2084, 0.3325, 0.9495], ["O", "4c", 0.1925, 0, 0.5633], ["O", "4d", 0, 0.3262, 0.0786], ["O", "8e", 0.2047, 0.3345, 0.5918]], "relaxed_in": "r²SCAN", "starting_structure": "a measured one from the Crystallography Open Database", "slab": {"atoms": 70, "thickness_A": 20.6, "surface_cell": {"a": 5.16, "b": 9.19, "gamma": 90.0}}}, "ground_state": {"method": "r²SCAN", "program": "dft", "energy_above_hull_meV_per_atom": 0, "magnetic_order": "none"}, "run_times": {"this_property": ["The learned potential PET-OMat, first guess at the structure, which DFT may not use (14 atoms): 10 s on 4 vCPUs (AMD EPYC).", "The learned potential PET-OMat, screening and relaxations of candidate slabs, 4 runs (at most 128 atoms): from 86 s (1 face) to 7.4 min (12 faces) on 16 vCPUs, summing to 12 min.", "r²SCAN single point, 13 runs (cell with vacuum): from 13 s (28 atoms, 12 k-points) to 59 s (84 atoms, 8 k-points) on 16 vCPUs (AMD EPYC), summing to 6.9 min.", "r²SCAN single point, 9 runs: from 15 s (14 atoms, 54 k-points) to 48 s (56 atoms, 3 k-points, cell with vacuum) on 4 vCPUs (AMD EPYC), summing to 4.3 min.", "r²SCAN relaxation in a fixed cell, 8 runs (cell with vacuum): from 24 s (28 atoms, 12 k-points, 6 steps) to 76 s (84 atoms, 8 k-points, 6 steps) on 16 vCPUs (AMD EPYC), summing to 6.1 min.", "r²SCAN single point with band energies, 4 runs (cell with vacuum): from 57 s (42 atoms, 12 k-points, bands at 29 k-points) to 1.8 min (84 atoms, 8 k-points, bands at 18 k-points) on 16 vCPUs (AMD EPYC), summing to 5.8 min.", "r²SCAN single point with band energies, 2 runs (14 atoms, bands at 1 k-point): 11 s (32 k-points) and 13 s (45 k-points) on 4 vCPUs (AMD EPYC).", "HSE06 single point with band energies (14 atoms, 32 k-points, bands at 1 k-point): 25 s on 16 vCPUs (Intel Xeon).", "HSE06 single point, 4 runs (cell with vacuum): from 4.9 min (28 atoms, 6 k-points) to 15 min (56 atoms, 3 k-points) on 16 vCPUs (AMD EPYC), summing to 40 min.", "Together these used 19 vCPU-hours.", "These runs were for 6 cuts of its faces together."]}}